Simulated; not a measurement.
{"formula": "C10H22Cl4N2Pt", "space_group": "P2_1/c", "property": "refractive index and optical absorption", "method": {"name": "r²SCAN+rVV10 by independent particles, moved to HSE06's gap, without excitons, local fields, phonons or spin–orbit coupling", "program": "dft", "known_error": "In our tests on three crystals of molecules or rare-gas atoms the refractive index was 6 to 9% too high, partly because their relaxed cells are denser than the measured ones."}, "notes": ["If p, d or f levels of Pt form a band edge, spin–orbit coupling mixes them, which can brighten a weak or forbidden transition, though not one that parity forbids, and can shrink the spread between polarisations.", "If this gap lies between the filled and the empty d levels of Pt, excitations within that shell can absorb light far below it.", "The onsets rest on HSE06's gap, which is too narrow in such crystals, and leave out excitons, which lower a real edge and so take back much of that error, or reverse it. In our two tests, that gap lay 0.3 and 0.4 eV above the measured edge of absorption.", "Coordinates of k are in the reciprocal axes of the conventional cell.", "The remaining notes are on the crystal's structure and ground state.", "In a crystal of molecules, the gap in r²SCAN+rVV10 was typically 35 to 45% narrower than by G₀W₀ in our tests.", "With spin–orbit coupling a gap in r²SCAN+rVV10 is usually too narrow, so it needn't be nearer the real one than the gap without."], "caution": "Some of these results are doubtful; see the notes after them.", "structure": {"cell": {"a": 5.979, "b": 10.567, "c": 12.444, "beta": 113.72}, "sites": [["N", "4e", 0.4223, 0.0248, 0.7734], ["H", "4e", 0.0845, 0.0279, 0.6325], ["H", "4e", 0.187, 0.1775, 0.6951], ["H", "4e", 0.2187, 0.0369, 0.3077], ["H", "4e", 0.2194, 0.1608, 0.5042], ["H", "4e", 0.2764, 0.5722, -0.004], ["H", "4e", 0.3336, 0.6593, 0.2104], ["H", "4e", 0.3473, 0.0096, 0.834], ["H", "4e", 0.3589, 0.1803, 0.3722], ["H", "4e", 0.3694, 0.1392, 0.1756], ["H", "4e", 0.4232, 0.5794, 0.6865], ["H", "4e", 0.4875, 0.6746, 0.8837], ["Pt", "2a", 0, 0, 0], ["C", "4e", 0.2439, 0.0899, 0.6673], ["C", "4e", 0.3549, 0.111, 0.579], ["C", "4e", 0.395, 0.0853, 0.3484], ["C", "4e", 0.4376, 0.5125, 0.0422], ["C", "4e", 0.4975, 0.6002, 0.2423], ["Cl", "4e", 0.0151, 0.6463, 0.6405], ["Cl", "4e", 0.2228, 0.6372, 0.4368]], "relaxed_in": "r²SCAN+rVV10", "starting_structure": "a measured one from the Crystallography Open Database"}, "values": {"refractive_index_at_long_wavelengths": 1.74, "electronic_permittivity": 3.01, "refractive_index_at_589_nm": 1.76, "refractive_index_at_589_nm_by_polarisation": {"at 47° from a": 1.71, "along b": 1.78, "at 23° from c": 1.79}, "birefringence_at_long_wavelengths": 0.075, "birefringence_at_589_nm": 0.083, "abbe_number": 43, "onset_of_direct_absorption_at_1_per_μm_eV": 3.99, "onset_above_band_gap_eV": 0.07, "onset_of_direct_absorption_at_10_per_μm_eV": 5.66, "direct_absorption_at_589_nm_per_μm": 0, "efficiency_of_an_ideal_solar_cell_0.5_μm_thick_by_direct_absorption_percent": 0.0}, "ground_state": {"method": "r²SCAN+rVV10", "program": "dft", "energy_above_hull_meV_per_atom": 72, "magnetic_order": "none"}, "notes_on_the_results": {"notes": ["Every transition is moved up by 1.26 eV, which makes the least direct gap 3.93 eV, as in HSE06. That is also its band gap, to within 0.02 eV.", "The transition across r²SCAN+rVV10's least direct gap, at the zone-boundary point k = (0.5, 0, 0), is forbidden or nearly so: its Kane energy 2|p|²/m is under 0.01 eV. The first transition at that point whose mean Kane energy is 1 eV or more lies 3.05 eV higher.", "Some polarisation reaches 1 per μm at 3.98 eV, but from 4.21 to 5.56 eV none does, and only at 5.66 eV do they all. The first polarisation lies at 4° from c and the last at 49° from c, 45° apart. In between, the strongest absorption falls back to 0.00 per μm, at 4.99 eV.", "Up to 11 eV, the mean ε₂, smoothed by 0.1 eV, has peaks of 1.9 at 5.8 eV, 3.9 at 7.1 eV and 1.6 at 8.3 eV.", "Spin–orbit coupling, which is left out, narrows the least direct gap by 0.19 eV, and may move the onsets by as much.", "A weaker band lies below the main absorption, and the onset at 1 per μm may be either's."]}, "run_times": {"this_property": ["HSE06 single point with band energies (78 atoms, 16 k-points, bands at 5 k-points): 51 s on 32 vCPUs (Intel Xeon).", "r²SCAN+rVV10 single point with independent-particle optics (78 atoms, 24 k-points, 12-point k-mesh for the optics, 308 bands, k·p interpolation between the k-points): 34 s on 16 vCPUs (AMD EPYC).", "r²SCAN+rVV10 single point with independent-particle optics (78 atoms, 24 k-points, 1 k-point for the optics, 117 empty bands): 32 s on 16 vCPUs (AMD EPYC).", "Together these used 45 vCPU-minutes."]}}